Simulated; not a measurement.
{"formula": "Sr2CrNpO6", "space_group": "I4/m", "property": "relaxed structure and formation energy", "method": {"name": "r²SCAN+U (U = 1 eV on Cr)", "program": "dft", "known_error": "On oxides and halides with a U in our tests, it missed measured formation enthalpies by 0.03 eV per atom and volumes by 1% on average."}, "notes": ["A learned potential took the relaxation's first steps, and DFT finished it. No distortion of lower symmetry was looked for, except any that an order of spins or orbitals brings, so the crystal may be unstable against one.", "The values with spin–orbit coupling rest on a further run, with no atom moved and the spins started along c. All the others leave it out. With Pa to Cm we haven't tested the coupling's effect on the formation energy against measurement, and it can differ much between functionals and between programs.", "The hull is built from a list of measured and predicted phases of these elements, in the same method. Most of those were relaxed by a learned potential and then loosely by DFT, which in a few left the potential's cell as it was.", "The energies of the metals with a U, and of O₂, F₂ and Cl₂, each have a shift that is fitted to measured formation enthalpies.", "A label such as O1 counts that element's sites, in the structure's order.", "Our list of phases has no other structure of this formula, so none was compared.", "A partly filled 5f shell has several states in r²SCAN, and a calculation can end in one that is up to 0.1 eV per atom above the lowest, with another gap and another ranking of the magnetic orders.", "The moments on neptunium are the spins alone, without the orbital moment, which opposes the spin and is usually as large or larger. The real moments on neptunium, and their order, may be quite different, or they may vanish.", "Neptunium has no stable isotope, so this crystal is radioactive.", "Its gap is called direct or indirect in the zone of the magnetic cell, which is twice as large as the crystal's primitive cell and folds its bands. r²SCAN puts the filled 5f levels of neptunium too high and the empty ones too low, so the real gap may be much wider than r²SCAN's, as it was by 1.5 to 2 eV in our tests of three dioxides.", "With spin–orbit coupling a gap in r²SCAN+U is usually too narrow, so it needn't be nearer the real one than the gap without.", "r²SCAN+U can choose the wrong magnetic order, or give one to a crystal that really has none."], "caution": "Some of these results are doubtful; see the notes after them.", "structure": {"cell": {"a": 5.674, "c": 8.324}, "sites": [["Sr", "4d", 0, 0.5, 0.25], ["Cr", "2a", 0, 0, 0], ["Np", "2b", 0, 0, 0.5], ["O", "4e", 0, 0, 0.2389], ["O", "8h", 0.1917, 0.2951, 0]], "relaxed_in": "r²SCAN+U (U = 1 eV on Cr)", "before_relaxation": {"source": "a calculated one, made by putting other elements into a structure from the Materials Project or the Crystallography Open Database and relaxing it with the learned potential PET-OMat", "space_group": "I4/m", "cell": {"a": 5.758, "c": 8.33}, "sites": [["Sr", "4d", 0, 0.5, 0.25], ["Cr", "2a", 0, 0, 0], ["Np", "2b", 0, 0, 0.5], ["O", "4e", 0, 0, 0.2435], ["O", "8h", 0.1929, 0.2948, 0]]}}, "values": {"formation_energy_eV_per_atom": -3.161, "energy_above_hull_meV_per_atom": 11, "band_gap_eV": 1.03, "gap_is_direct": false, "least_direct_gap_eV": 1.07, "density_g_per_cm3": 6.94, "volume_Å3_per_atom": 13.4, "magnetic_order": "antiferromagnetic", "kind_of_order_is_decided_in_this_method": true, "net_moment_μB_per_formula_unit": 0.0, "formation_energy_with_spin_orbit_eV_per_atom": -3.181, "band_gap_with_spin_orbit_eV": 0.86, "dimensions_of_bonding": 3, "is_polar": false, "nearest_neighbours_Å": {"Cr–O": 1.99, "Np–O": 2.1, "Sr–O": 2.62}, "neighbours": {"Sr": "12 O (4 at 2.62, 4 at 2.84 and 4 at 3.19 Å) [distorted SrO₁₂ cuboctahedron]", "Cr": "6 O (2 at 1.99 and 4 at 2.00 Å) [CrO₆ octahedron]", "Np": "6 O (4 at 2.10 and 2 at 2.17 Å) [NpO₆ octahedron]", "O1": "1 Cr at 1.99 Å, 1 Np at 2.17 Å and 4 Sr at 2.84 Å", "O2": "1 Cr at 2.00 Å, 1 Np at 2.10 Å and 4 Sr (2 at 2.62 and 2 at 3.19 Å)"}, "shortest_distances_of_other_pairs_Å": {"Sr–Cr": 3.52, "Sr–Np": 3.52}, "lowest_mixture_of_other_formulas": [{"formula": "SrCr2O4", "space_group": "Pmmn", "share_of_atoms": 0.35, "formation_energy_eV_per_atom": -2.66, "structure_is_from": "the Materials Project"}, {"formula": "Sr2Np2O7", "space_group": "P2_1/m", "share_of_atoms": 0.275, "formation_energy_eV_per_atom": -3.509, "structure_is_by_analogy": true}, {"formula": "Sr3NpO6", "space_group": "R-3", "share_of_atoms": 0.25, "formation_energy_eV_per_atom": -3.347, "structure_is_from": "Alexandria"}, {"formula": "SrNpO3", "space_group": "Pnma", "share_of_atoms": 0.125, "formation_energy_eV_per_atom": -3.522, "structure_is_from": "OQMD"}], "energy_above_that_mixture_meV_per_atom": 11}, "notes_on_the_results": {"notes": ["Through its 12 O, Sr shares faces with 6 Sr, 4 Cr and 4 Np, and corners with 12 Sr. Through its 6 O, Cr shares faces with 8 Sr, and corners with 6 Np. Through its 6 O, Np shares faces with 8 Sr, and corners with 6 Cr.", "The formation energy is relative to fcc Sr (ferromagnetic in r²SCAN, unlike the real metal; the moments lower that metal by about 8 meV per Sr atom), Cr's fitted energy, α-Np and O₂'s fitted energy.", "In its magnetic order, a distortion strains the crystal by up to 0.2%, which is averaged out in the structure that is given.", "Occupations of the d shells' natural orbitals, out of 1 for each spin, with U = 1 eV on Cr: Cr, majority 0.98, 0.97 × 2, 0.31 × 2 and minority 0.24, 0.23, 0.10 × 2, 0.09.", "A run with spin–orbit coupling can settle in several states, so it was started both afresh and from the saved density of a run without the coupling. The start from the density gives the values with the coupling, since it ended 152 meV per Np atom below the fresh start, which had a gap of 0.34 eV. These starts can't rule out a still lower state. Each run that read the density was on the DFT code, and its time includes a repeat of the run that saved it."]}, "run_times": {"relaxation_and_ground_state": ["r²SCAN+U single point, 15 runs (10 atoms): from 18 s (6×6×6 k-mesh, light settings) to 70 s (5×5×5 k-mesh, spin-polarised, light settings) on 4 vCPUs (Intel Xeon), summing to 9.3 min.", "r²SCAN+U single point, 21 runs (spin-polarised): from 7 s (20 atoms, 100 k-points, light settings) to 91 s (20 atoms, 150 k-points) on 16 vCPUs, summing to 12 min.", "r²SCAN+U search for the lowest filling of the orbitals (10 atoms, 16 k-points, spin-polarised, light settings): 81 s on 4 vCPUs (Intel Xeon).", "r²SCAN+U relaxation, 7 runs (spin-polarised): from 27 s (10 atoms, 300 k-points, 2 steps) to 3.5 min (20 atoms, 72 k-points, 11 steps) on 16 vCPUs (Intel Xeon), summing to 12 min.", "r²SCAN+U single point with band energies, 3 runs (20 atoms, spin-polarised): from 31 s (30 k-points, bands at 13 k-points) to 2.0 min (150 k-points, bands at 79 k-points) on 16 vCPUs (Intel Xeon), summing to 3.9 min.", "r²SCAN+U+SOC single point with band energies, 3 runs (20 atoms, 30 k-points): from 6.3 min (bands at 13 k-points) to 23 min (with a search for the band edges over many further k-points) on 16 vCPUs (Intel Xeon), summing to 51 min.", "r²SCAN+U+SOC single point with band energies (20 atoms, 30 k-points, bands at 13 k-points): 5.9 min on 4 vCPUs (Intel Xeon).", "Together these used 22 vCPU-hours."]}}